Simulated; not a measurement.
{"property": "hyperfine couplings of a paramagnetic defect, as ESR and ENDOR would see them", "host": "wurtzite AlN", "formula": "AlN", "defect": "Zn on a site of Al next to a vacancy of N", "symbol": "Zn_Al–v_N", "charge": 1, "spin_S": "1/2", "method": "Every coupling is calculated by DFT, and not measured, in the plane-wave PAW program VASP 6.6.1 (a patched build), with the tensors as in Szász, Hornos, Marsman and Gali (Phys. Rev. B 88, 075202). Each is under its method's name: the screened hybrid HSE06; DD-PBE0, an unscreened hybrid with a share of 1/ε∞ = 0.236 of exact exchange (with ε∞ from r²SCAN in our DFT code); the meta-GGA r²SCAN; or the GGA PBEsol. With less exact exchange a trapped carrier tends to spread further. The cell has 160 sites, on r²SCAN's lattice from our DFT code, with the Γ point alone, a cutoff of 400 eV and the PAW files Al_GW, N and Zn_GW. The starting structure and the spin came from an earlier search over sites, shapes and spins, in r²SCAN and HSE06 in our DFT code. HSE06 relaxed it at that spin, aiming at forces under 0.05 eV/Å. Each method was then made self-consistent at that one structure and spin, from HSE06's orbitals. To show the one k-point's error, which is probably smaller in the hybrids, PBEsol was also run on a 2×2×2 Monkhorst–Pack mesh. The contact term includes VASP's perturbative term for the core's polarisation at N, which VASP finds with a GGA's potential in every method. It leaves out the frozen core's polarisation at Al and Zn. The calculation is scalar-relativistic, with no spin–orbit coupling, and so has no g shift and no orbital term. It has no vibrations either. Nuclear spins, moments and abundances are from EasySpin's table, after Stone (IAEA INDC(NDS)-0658 and 0650). For Zn the quadrupole moment is from Stone's later table (INDC(NDS)-0833).", "lab_check": "For nuclei other than transition-metal guests' own, the method passed its check against 73 measured couplings of 45 centres: HSE06's median error in a coupling's size was 7%, with 65 within 30%. DD-PBE0's was 7%, r²SCAN's 10% and PBEsol's 19%. HSE06's median error in 16 measured quadrupole couplings' sizes was 8%, and 58 of 71 centres had the point group of their source's model. Signs weren't checked, and many of the measured values were read from abstracts or from others' tables. Another 8 measured centres have no finished calculation.", "known_error": "In tests in HSE06 on a few centres, the largest coupling of the atom with the most spin changed by up to 7% in a cell twice as large (5 centres, in SiC, AlN, Si₃N₄ and HfO₂), by up to 3% with a higher cutoff and finer grids (9 centres), and by under 1% when relaxed further (10). In the first two of those tests, weaker couplings changed by up to 11% and 6%. All of those were at the Γ point. For five more centres in smaller cells of InGaZnO₄, In₂O₃ and ZnO, three of them at a mean-value point, the higher cutoff and finer grids changed none by over 4%. In narrower gaps the spin reaches further, and the errors are larger: for Se⁺ in Si, in PBEsol, 512 sites on a mesh changed the nearest Si's coupling by about 20%, and a weaker one by over a factor of two. Each PAW file was tested on a few small radicals or free ions, against all-electron X2C in PySCF in the same functional, with the coupling's operator by our own code. Each isotope below has VASP's error in a for the worst test with s-like spin, and for the worst with pure p or d spin, whose a comes from polarisation alone, where there was such a test. Those errors are percentages of the all-electron HSE06 value, and a positive one lies on the side away from zero. With p or d spin, much of r²SCAN's and PBEsol's difference from HSE06 in a is this error in the core's treatment, so b and the atoms' spins compare the functionals more fairly. The field gradients weren't tested in that way. Quadrupole couplings of B, Zn, Ga, Ge and In may be somewhat off. Searching 61 defects again, with three times the random moves, found a lower state at 7 of their 183 stable charges (4%).", "definitions": "Couplings are for H = S·A·I, with the state's whole spin S, and include the sign of the isotope's magnetic moment. The isotropic part a is the contact term. The axial part b is half of the dipolar principal value of largest size, so an axial tensor has a + 2b along its axis and a − b across it. At g = 2, 28.0 MHz splits a line by 1 mT. Vzz is the electric field gradient's principal value of largest size, and η is |Vxx − Vyy|/|Vzz|. In the methods other than HSE06, b and Vzz are from the principal values whose axes lie nearest to HSE06's. An atom's spin is the net spin, in electrons, of all the space that is nearer to it than to any other atom, so a vacancy's is shared among its neighbours. The parts by angular momentum are those within its PAW sphere, which misses much of a diffuse orbital and can take in some of a neighbour's. Places are in Å from the defect's middle. They and the axes are in the Cartesian frame of the primitive cell below. A small v is a vacancy.", "notes": ["The quadrupole coupling of Al may be somewhat too small, through its PAW file."], "structure_in_HSE06": {"in_words": "One Zn lies on a 4-fold site of Al, with 3 N at 1.95 to 1.97 Å. A 4-fold site of N is empty, 2.06 Å from the Zn.", "atoms_as_element_x_y_z_spin": ["Zn -0.84 0.49 0.33 0.12", "N -0.70 2.31 -0.37 0.01", "N -2.34 -0.55 -0.37 0.01", "N -0.69 0.40 2.29 0.03", "Al 2.53 0.49 0.32 0.22", "Al 0.84 -2.44 0.32 0.22", "Al 0.83 -0.48 -2.62 0.11"]}, "spin_on_all_atoms_by_element": {"HSE06": {"Al": 0.59, "N": 0.28, "Zn": 0.12}, "DD-PBE0": {"Al": 0.59, "N": 0.28, "Zn": 0.12}, "r²SCAN": {"Al": 0.58, "N": 0.3, "Zn": 0.12}, "PBEsol": {"Al": 0.58, "N": 0.3, "Zn": 0.12}, "PBEsol on the mesh": {"Al": 0.56, "N": 0.32, "Zn": 0.12}}, "isotopes": {"⁶⁷Zn": {"I": "5/2", "γ/2π_MHz/T": 2.669, "Q_barn": 0.122, "natural_abundance_percent": 4.1, "tests_on_radicals": {"with s-like spin": {"all_electron_a_in_HSE06_MHz": 577, "VASP's_error_percent": {"HSE06": -2, "r²SCAN": -1, "PBEsol": 0}}, "VASP's_error_in_b_in_HSE06_percent": 3}}, "²⁷Al": {"I": "5/2", "γ/2π_MHz/T": 11.103, "Q_barn": 0.1466, "natural_abundance_percent": 100.0, "tests_on_radicals": {"with s-like spin": {"all_electron_a_in_HSE06_MHz": 640, "VASP's_error_percent": {"HSE06": -1, "r²SCAN": -5, "PBEsol": 0}}, "with pure p spin": {"all_electron_a_in_HSE06_MHz": -118, "VASP's_error_percent": {"HSE06": 4, "r²SCAN": 11, "PBEsol": -4}}, "VASP's_error_in_b_in_HSE06_percent": 0}}, "¹⁴N": {"I": "1", "γ/2π_MHz/T": 3.078, "Q_barn": 0.02044, "natural_abundance_percent": 99.632, "tests_on_radicals": {"with s-like spin": {"all_electron_a_in_HSE06_MHz": 127, "VASP's_error_percent": {"HSE06": 2, "r²SCAN": 13, "PBEsol": 5}}, "with pure p spin": {"all_electron_a_in_HSE06_MHz": 26.2, "VASP's_error_percent": {"HSE06": 6, "r²SCAN": 67, "PBEsol": 22}}, "VASP's_error_in_b_in_HSE06_percent": 3}}}, "about_the_shells": "No symmetry was imposed on the runs. The approximate point group has those of the crystal's operations that keep the nearby atoms within 0.07 Å (0.2 Å in a flexible network, if its bonds match), and the main spins and their couplings within 15%, in HSE06 or on a mesh if one was run. Spins and tensors are averaged over it, since the supercell and its k-point often have less symmetry than the defect. Where they split like nuclei by more than that, the group found is too low. A shell is the nuclei of one element that lie about as far from the defect's middle and whose principal values match within about 5% of the largest, by symmetry or by chance. Its values are their mean, and its place, neighbours and axis are those of one of them. Only the defect's own atoms, those with the most spin and the most strongly coupled are given, and none that lies nearly as close to the defect's image in the next cell. The values are for one frozen structure, whose spin can be gathered on fewer atoms than ESR finds. A real centre that hops or tunnels between like distortions shows their average, and one on another of the host's sites may differ.", "approximate_point_group": "Cs", "shells": [{"nucleus": "⁶⁷Zn", "count": 1, "role": "the defect's own", "place_Å": "-0.84 0.49 0.33", "from_the_nearest_atom_with_the_most_spin_Å": 3.38, "neighbours": "3 N at 1.95 to 1.97 Å", "spin_on_each_atom": {"HSE06": 0.125, "DD-PBE0": 0.124, "r²SCAN": 0.12, "PBEsol": 0.122, "PBEsol on the mesh": 0.119}, "spin_in_its_sphere_in_HSE06": {"s": 0.001, "p": 0.021, "d": 0.008}, "isotropic_a_MHz": {"PBEsol": 5.3, "PBEsol on the mesh": 1.91}, "axial_b_MHz": {"HSE06": 4.85, "DD-PBE0": 4.89, "r²SCAN": 5.16, "PBEsol": 5.25, "PBEsol on the mesh": 5.18}, "principal_values_in_HSE06_MHz": [10.1, -4.87, -4.1], "axis_of_b_in_HSE06": "0.81 -0.47 -0.35", "quadrupole_coupling_eQVzz/h_MHz": {"HSE06": 49.3, "DD-PBE0": 49.4, "r²SCAN": 49.1, "PBEsol": 48.3, "PBEsol on the mesh": 48.1}, "η_in_HSE06": 0.07}, {"nucleus": "²⁷Al", "count": 2, "role": "the one with the most spin in HSE06", "place_Å": "2.53 0.49 0.32", "neighbours": "3 N at 1.84 to 1.85 Å", "spin_on_each_atom": {"HSE06": 0.22, "DD-PBE0": 0.219, "r²SCAN": 0.214, "PBEsol": 0.206, "PBEsol on the mesh": 0.204}, "spin_in_its_sphere_in_HSE06": {"s": 0.009, "p": 0.032, "d": 0.007}, "isotropic_a_MHz": {"HSE06": 71.3, "DD-PBE0": 70.5, "r²SCAN": 84.8, "PBEsol": 81.6, "PBEsol on the mesh": 76.9}, "axial_b_MHz": {"HSE06": 13.9, "DD-PBE0": 13.9, "r²SCAN": 13.8, "PBEsol": 13.4, "PBEsol on the mesh": 13.4}, "principal_values_in_HSE06_MHz": [99.2, 57.5, 57.2], "axis_of_b_in_HSE06": "0.80 0.50 0.34", "quadrupole_coupling_eQVzz/h_MHz": {"HSE06": 22.5, "DD-PBE0": 22.5, "r²SCAN": 21.2, "PBEsol": 21.5, "PBEsol on the mesh": 21.4}, "η_in_HSE06": 0.1}, {"nucleus": "²⁷Al", "count": 2, "caution": "Some of these results are doubtful; see the notes after them.", "place_Å": "5.52 0.41 0.26", "from_the_nearest_atom_with_the_most_spin_Å": 2.99, "neighbours": "4 N at 1.87 to 1.92 Å", "spin_on_each_atom": {"HSE06": 0.004, "DD-PBE0": 0.004, "r²SCAN": 0.004, "PBEsol": 0.004, "PBEsol on the mesh": 0.004}, "spin_in_its_sphere_in_HSE06": {"s": 0.001, "p": 0.001}, "isotropic_a_MHz": {"HSE06": 10.5, "DD-PBE0": 10.6, "r²SCAN": 11.3, "PBEsol": 12.1, "PBEsol on the mesh": 6.54}, "axial_b_MHz": {"HSE06": 0.67, "DD-PBE0": 0.68, "r²SCAN": 0.73, "PBEsol": 0.66, "PBEsol on the mesh": 0.7}, "principal_values_in_HSE06_MHz": [11.8, 9.84, 9.72], "axis_of_b_in_HSE06": "0.69 0.59 0.42", "quadrupole_coupling_eQVzz/h_MHz": {"HSE06": -3.17, "DD-PBE0": -3.17, "r²SCAN": -3.09, "PBEsol": -3.09, "PBEsol on the mesh": -3.0}, "η_in_HSE06": 0.91, "notes_on_the_results": {"caution": ["Between the one k-point and the mesh, PBEsol differs by over a third in this shell's largest hyperfine coupling, so every method is rough there."]}}, {"nucleus": "²⁷Al", "count": 1, "place_Å": "0.84 -0.49 2.78", "from_the_nearest_atom_with_the_most_spin_Å": 3.14, "neighbours": "4 N at 1.84 to 1.90 Å", "spin_on_each_atom": {"HSE06": 0.003, "DD-PBE0": 0.003, "r²SCAN": 0.001, "PBEsol": 0.004, "PBEsol on the mesh": 0.004}, "spin_in_its_sphere_in_HSE06": {"s": 0.001, "p": -0.001}, "isotropic_a_MHz": {"HSE06": 7.94, "DD-PBE0": 8.07, "r²SCAN": 8.62, "PBEsol": 9.54, "PBEsol on the mesh": 11.5}, "axial_b_MHz": {"HSE06": 0.37, "DD-PBE0": 0.37, "r²SCAN": 0.31, "PBEsol": 0.43, "PBEsol on the mesh": 0.42}, "principal_values_in_HSE06_MHz": [8.68, 7.58, 7.55], "axis_of_b_in_HSE06": "-0.11 0.06 0.99", "quadrupole_coupling_eQVzz/h_MHz": {"HSE06": -3.8, "DD-PBE0": -3.8, "r²SCAN": -3.68, "PBEsol": -3.7, "PBEsol on the mesh": -3.63}, "η_in_HSE06": 0.37}, {"nucleus": "²⁷Al", "count": 1, "place_Å": "0.83 -0.48 -2.62", "from_the_nearest_atom_with_the_most_spin_Å": 3.53, "neighbours": "3 N at 1.82 to 1.83 Å", "spin_on_each_atom": {"HSE06": 0.113, "DD-PBE0": 0.113, "r²SCAN": 0.107, "PBEsol": 0.11, "PBEsol on the mesh": 0.11}, "spin_in_its_sphere_in_HSE06": {"p": 0.01, "d": 0.005}, "isotropic_a_MHz": {"HSE06": -2.09, "DD-PBE0": -2.36, "r²SCAN": 2.37, "PBEsol": 6.83, "PBEsol on the mesh": 6.67}, "axial_b_MHz": {"HSE06": 5.32, "DD-PBE0": 5.3, "r²SCAN": 5.19, "PBEsol": 5.41, "PBEsol on the mesh": 5.57}, "principal_values_in_HSE06_MHz": [8.55, -7.43, -7.39], "axis_of_b_in_HSE06": "0.01 0.00 1.00", "quadrupole_coupling_eQVzz/h_MHz": {"HSE06": 28.3, "DD-PBE0": 28.3, "r²SCAN": 27.0, "PBEsol": 27.0, "PBEsol on the mesh": 27.0}, "η_in_HSE06": 0.05}, {"nucleus": "¹⁴N", "count": 2, "place_Å": "2.40 0.40 2.16", "from_the_nearest_atom_with_the_most_spin_Å": 1.85, "neighbours": "4 Al at 1.85 to 1.91 Å", "spin_on_each_atom": {"HSE06": 0.029, "DD-PBE0": 0.029, "r²SCAN": 0.03, "PBEsol": 0.029, "PBEsol on the mesh": 0.029}, "spin_in_its_sphere_in_HSE06": {"s": 0.002, "p": 0.018}, "isotropic_a_MHz": {"HSE06": 5.26, "DD-PBE0": 5.21, "r²SCAN": 6.0, "PBEsol": 4.49, "PBEsol on the mesh": 3.66}, "core's_part_of_a_in_HSE06_MHz": -1.36, "axial_b_MHz": {"HSE06": 1.54, "DD-PBE0": 1.55, "r²SCAN": 1.67, "PBEsol": 1.47, "PBEsol on the mesh": 1.51}, "principal_values_in_HSE06_MHz": [8.34, 3.75, 3.69], "axis_of_b_in_HSE06": "0.49 0.31 0.82", "quadrupole_coupling_eQVzz/h_MHz": {"HSE06": 0.45, "DD-PBE0": 0.45, "r²SCAN": 0.46, "PBEsol": 0.43, "PBEsol on the mesh": 0.4}, "η_in_HSE06": 0.25}, {"nucleus": "¹⁴N", "count": 2, "place_Å": "2.40 -3.17 -0.34", "from_the_nearest_atom_with_the_most_spin_Å": 1.84, "neighbours": "4 Al at 1.84 to 1.92 Å", "spin_on_each_atom": {"HSE06": 0.025, "DD-PBE0": 0.025, "r²SCAN": 0.026, "PBEsol": 0.025, "PBEsol on the mesh": 0.027}, "spin_in_its_sphere_in_HSE06": {"s": 0.002, "p": 0.015}, "isotropic_a_MHz": {"HSE06": 5.09, "DD-PBE0": 5.05, "r²SCAN": 5.82, "PBEsol": 4.49, "PBEsol on the mesh": 3.39}, "core's_part_of_a_in_HSE06_MHz": -1.08, "axial_b_MHz": {"HSE06": 1.27, "DD-PBE0": 1.28, "r²SCAN": 1.39, "PBEsol": 1.2, "PBEsol on the mesh": 1.37}, "principal_values_in_HSE06_MHz": [7.63, 3.83, 3.8], "axis_of_b_in_HSE06": "-0.42 0.91 0.04", "quadrupole_coupling_eQVzz/h_MHz": {"HSE06": 0.38, "DD-PBE0": 0.38, "r²SCAN": 0.4, "PBEsol": 0.37, "PBEsol on the mesh": 0.35}, "η_in_HSE06": 0.48}, {"nucleus": "²⁷Al", "count": 2, "place_Å": "3.96 3.12 0.26", "from_the_nearest_atom_with_the_most_spin_Å": 2.99, "neighbours": "4 N at 1.88 to 1.91 Å", "spin_on_each_atom": {"HSE06": 0.003, "DD-PBE0": 0.003, "r²SCAN": 0.003, "PBEsol": 0.003, "PBEsol on the mesh": 0.002}, "spin_in_its_sphere_in_HSE06": {"s": 0.001, "p": 0.001}, "isotropic_a_MHz": {"PBEsol": 6.79, "PBEsol on the mesh": 4.39}, "axial_b_MHz": {"HSE06": 0.48, "DD-PBE0": 0.48, "r²SCAN": 0.52, "PBEsol": 0.47, "PBEsol on the mesh": 0.5}, "principal_values_in_HSE06_MHz": [6.87, 5.48, 5.41], "axis_of_b_in_HSE06": "0.85 0.39 0.35", "quadrupole_coupling_eQVzz/h_MHz": {"HSE06": -2.87, "DD-PBE0": -2.87, "r²SCAN": -2.8, "PBEsol": -2.78, "PBEsol on the mesh": -2.72}, "η_in_HSE06": 0.86}], "agreement_between_methods": {"about": "Each is against HSE06. The overlap is 1 − Σ|s − s′|/Σ(|s| + |s′|) over all atoms, and is 1 where their spins are the same. The counts and the mean are over the shells above that have a principal value of 5 MHz or more in HSE06, and the mean is of the changes' sizes, in the principal value whose axis lies nearest to that of HSE06's largest. DD-PBE0 has nearly HSE06's share of exact exchange in this host, so their agreement is little test.", "DD-PBE0": {"overlap_of_the_atoms'_spins": 1.0, "shells_with_the_same_sign_of_a": "7 of 8", "same_strongest_shell": true, "mean_change_in_the_largest_principal_value_percent": 2}, "r²SCAN": {"overlap_of_the_atoms'_spins": 0.97, "shells_with_the_same_sign_of_a": "6 of 8", "same_strongest_shell": true, "mean_change_in_the_largest_principal_value_percent": 17}, "PBEsol": {"overlap_of_the_atoms'_spins": 0.97, "shells_with_the_same_sign_of_a": "7 of 8", "same_strongest_shell": true, "mean_change_in_the_largest_principal_value_percent": 30}}, "host_crystal": {"space_group": "P6_3mc", "primitive_cell_Å": ["3.1071 0.0000 0.0000", "-1.5536 2.6908 0.0000", "0.0000 0.0000 4.9789"], "supercell_matrix": [[-4, 0, 0], [1, -2, 2], [2, 5, 0]], "nearest_image_Å": 12.4}, "run_times": ["a rough start in PBEsol or PBEsol+U, an HSE06 relaxation, and the couplings in HSE06 and then in the three other methods, and in PBEsol on a mesh, in VASP (159 atoms): 2,825 s on 16 vCPUs (AMD EPYC)."]}